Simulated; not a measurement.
{"formula": "Ba6Ru2ON6", "space_group": "R-3", "property": "magnetic ground state among collinear orders", "method": {"name": "r²SCAN", "program": "dft", "known_error": "On metals with no moment on V to Ni or in an f shell in our tests, it told rightly whether a magnet has a net moment or is an antiferromagnet in 4 of 7, gave moments to 7 of 18 that have no magnetic order, and made weak magnets' moments several times too large. Its competing phases and elements may have used one too. Put on one zero, their energies agreed within 0.13 meV per atom in nine of ten, but about one magnetic run in fifty ended in another state."}, "notes": ["The moments are spins alone, and a site's is that within a sphere whose radius is about 0.4 of its atom's shortest bond.", "r²SCAN can give a metal moments that are too large, or that the real one lacks, and can choose the wrong order."], "caution": "Some of these results are doubtful; see the notes after them.", "structure": {"cell": {"a": 8.046, "c": 17.295}, "sites": [["Ba", "18f", 0.016, 0.4289, 0.7478], ["Ru", "6c", 0, 0, 0.2492], ["O", "3a", 0, 0, 0], ["N", "18f", 0.0088, 0.2301, 0.2478]], "relaxed_in": "r²SCAN", "starting_structure": "a calculated one, made by putting other elements into a structure from the Materials Project or the Crystallography Open Database and relaxing it with the learned potential PET-OMat"}, "values": {"magnetic_order": "antiferromagnetic", "kind_of_order_is_decided_in_this_method": true, "net_moment_μB_per_formula_unit": 0.0, "site_moments_μB": {"Ru": [0.56, -0.56], "N": [0.13, -0.13]}, "list_of_orders": [{"order": "the ground state's order (spins opposed in none of the Ru–Ru pairs at 5.46 Å and all at 5.48 Å)", "energy_meV_per_magnetic_atom": -3.3}, {"order": "parallel spins", "energy_meV_per_magnetic_atom": 0}, {"order": "spins opposed in 2/3 of the Ru–Ru pairs at 5.46 Å and 1/3 at 5.48 Å", "energy_meV_per_magnetic_atom": 7.5}, {"order": "spins opposed in 2/3 of the Ru–Ru pairs at 5.46 Å and 2/3 at 5.48 Å", "energy_meV_per_magnetic_atom": 15.5}, {"order": "spins opposed in all of the Ru–Ru pairs at 5.46 Å and all at 5.48 Å", "energy_meV_per_magnetic_atom": 21}]}, "ground_state": {"method": "r²SCAN", "program": "dft", "energy_above_hull_meV_per_atom": 0}, "notes_on_the_results": {"notes": ["By their coarse meshes of k-points, the list's energies can be several meV off.", "Spins are parallel out to 5.45 Å, and opposed in all of the Ru–Ru pairs at 5.48 Å and in all at 7.40 Å. The spins form (001) layers 2.9 Å apart, two up and two down.", "This is the lowest state found from 11 collinear starts. The list's distances and energies, per Ru, are from rougher runs with fewer k-points, on the structure relaxed from parallel spins. With the two compared states relaxed and with the full k-points, this state lies 5.8 meV per Ru below parallel spins. The list leaves out further states, from +65 up.", "The ground state's Fermi level lies about 0.2 eV below a gap of about 0.6 eV, with 2 holes between them for every 30 atoms.", "The ground state leaves out spin–orbit coupling, which is strong on Ru, and can change or remove the moments, and with them the order and any gap."]}}